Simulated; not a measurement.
{"formula": "MnMoSe4", "space_group": "P-6m2", "property": "lattice thermal conductivity", "of": {"temperature_K": 300}, "method": {"name": "the phonons' Boltzmann equation with three-phonon, four-phonon and isotope scattering but none by spins, and wave-like tunnelling between branches, on forces from r²SCAN+rVV10", "program": "The DFT code, phono3py 4.13 and FourPhonon 1.3, with our own scripts for the force constants", "known_error": "In our test of r²SCAN+rVV10 near 300 K on 14 crystals of layers or chains, and none of molecules, it was typically a factor of 1.4 from the measured value, and mostly too high. None of those was a metal or a magnet, or held hydrogen."}, "notes": ["The conductivity is a mean over directions, for the perfect lattice as it is at 0 K, whether or not that survives to this temperature.", "Across weak bonds the value is the least sure: in three layered crystals, other random supercells moved it by 11 to 24%, and the ratio of the best direction to the worst by up to 37%.", "The strongest bonds set the cubic forces' share, which says little of a loosely held atom.", "The carriers' medians are weighted by the heat that each mode carries, and that of the free path needn't be the product of the other two. These medians follow whichever modes still carry the heat, so more scattering can raise them.", "The carriers' speed along a direction is only its part that way, and the figures that name no direction are of the mean.", "Branches are counted from the lowest at each wavevector.", "The phonons' mesh has 2,205 wavevectors, and a listed mode's share of the heat is that of all its equivalent wavevectors together. The modes nearest Γ also stand for the longer waves that the mesh misses, so their shares, and those of the lowest frequencies, depend on the mesh.", "The grains' walls are taken to scatter every phonon. The values by axis within one grain include tunnelling.", "The crystal is taken as perfectly ordered, and any mixing of its elements on one kind of site, as in a solid solution, would usually lower the conductivity, and greatly if their masses differ widely.", "An element's sites are numbered in the order in which the structure lists them.", "The heat capacity and the diffusivity too are the vibrations' alone.", "Wavevectors q are in the reciprocal axes of the conventional cell.", "The remaining notes are on the crystal's structure and ground state.", "Without a U, the gap in r²SCAN+rVV10 of a compound with moments on an open d shell can be several times too narrow.", "r²SCAN+rVV10 can choose the wrong magnetic order, or give one to a crystal that really has none."], "caution": "Some of these results are doubtful; see the notes after them.", "values": {"conductivity_W_per_m_K": 28, "conductivity_by_axis_W_per_m_K": {"a": 41, "b": 41, "c": 2.3}, "isotopically_pure_conductivity_W_per_m_K": 30, "conductivity_in_100_nm_grains_W_per_m_K": 12, "conductivity_by_axis_within_one_100_nm_grain_W_per_m_K": {"a": 18, "b": 18, "c": 0.72}, "frequency_below_which_heat_is_carried_in_100_nm_grains_cm-1": {"50%": 79, "90%": 129}, "percent_of_heat_by_the_lowest_three_branches_in_100_nm_grains": 47, "lattice_thermal_diffusivity_mm2_per_s": 15, "isochoric_heat_capacity_MJ_per_m3_K": 1.85, "heat_carriers": {"median_free_path_nm": 120, "median_speed_km_per_s": 2.6, "median_lifetime_ps": 36, "percent_of_heat_capacity_that_carries_half_the_heat": 2.7}, "heat_carriers_along_the_best_direction": {"median_speed_km_per_s": 2.3, "median_lifetime_ps": 34, "percent_of_heat_capacity_that_carries_half_the_heat": 1.7}, "heat_carriers_along_the_worst_direction": {"median_speed_km_per_s": 1.3, "median_lifetime_ps": 130, "percent_of_heat_capacity_that_carries_half_the_heat": 0.11}, "frequency_below_which_heat_is_carried_cm-1": {"50%": 56, "90%": 114}, "percent_of_heat_by_frequency_cm-1": {"0 to 20": 7, "20 to 40": 23, "40 to 60": 24, "60 to 80": 16, "80 to 100": 13, "100 to 120": 9, "120 to 140": 5, "over 140": 4}, "percent_of_heat_by_branch": {"1": 13, "2": 19, "3": 17, "4": 16, "5": 17, "6": 15, "7 to 18": 3}, "modes_that_carry_the_most_heat": [{"branch": 4, "at": "q = (1/21, 0, 1/5)", "equivalent_wavevectors": 12, "frequency_cm-1": 27, "speed_km_per_s": 4.2, "lifetime_ps": 210, "percent_of_heat": 3.8}, {"branch": 3, "at": "q = (1/21, 0, 0)", "equivalent_wavevectors": 6, "frequency_cm-1": 25, "speed_km_per_s": 4.5, "lifetime_ps": 260, "percent_of_heat": 3.0}, {"branch": 2, "at": "q = (1/21, 0, 0)", "equivalent_wavevectors": 6, "frequency_cm-1": 16, "speed_km_per_s": 2.9, "lifetime_ps": 470, "percent_of_heat": 2.3}, {"branch": 2, "at": "q = (1/21, 0, 1/5)", "equivalent_wavevectors": 12, "frequency_cm-1": 18, "speed_km_per_s": 2.7, "lifetime_ps": 250, "percent_of_heat": 2.0}, {"branch": 5, "at": "q = (1/21, 0, 2/5)", "equivalent_wavevectors": 12, "frequency_cm-1": 31, "speed_km_per_s": 3.3, "lifetime_ps": 130, "percent_of_heat": 1.3}, {"branch": 5, "at": "q = (1/21, 0, 1/5)", "equivalent_wavevectors": 12, "frequency_cm-1": 33, "speed_km_per_s": 3.5, "lifetime_ps": 120, "percent_of_heat": 1.2}, {"branch": 5, "at": "q = (1/21, 1/21, 1/5)", "equivalent_wavevectors": 12, "frequency_cm-1": 44, "speed_km_per_s": 3.6, "lifetime_ps": 99, "percent_of_heat": 1.1}, {"branch": 4, "at": "q = (1/21, 1/21, 0)", "equivalent_wavevectors": 6, "frequency_cm-1": 43, "speed_km_per_s": 4.1, "lifetime_ps": 150, "percent_of_heat": 1.1}], "heat_capacity_weighted_anharmonic_linewidth_percent_of_frequency": 0.48, "cubic_forces_at_classical_thermal_displacements_percent_of_harmonic": 14, "four_phonon_percent_of_heat_carrying_phonons_scattering": 4, "tunnelling_percent_of_conductivity": 0}, "structure": {"cell": {"a": 3.356, "c": 12.739}, "sites": [["Mn", "1a", 0, 0, 0], ["Mo", "1d", "1/3", "2/3", 0.5], ["Se", "2g", 0, 0, 0.3712], ["Se", "2h", "1/3", "2/3", 0.1184]], "relaxed_in": "r²SCAN+rVV10", "starting_structure": "a calculated one from the Open Quantum Materials Database"}, "ground_state": {"method": "r²SCAN+rVV10", "program": "dft", "energy_above_hull_meV_per_atom": 75, "magnetic_order": "antiferromagnetic"}, "notes_on_the_results": {"notes": ["The force constants were fitted to the forces in 32 randomly displaced supercells, without the long-range forces of Born charges, which couldn't be calculated.", "The forces are those of the antiferromagnetic state that was calculated, at 0 K. Its spins then have less symmetry than the crystal, so the fit averages the force constants over their domains, and misses the harmonic forces by 3.3%. Heat that the spins carry is left out, and so is their scattering of phonons. That scattering would lower the lattice's part, above all where the spins are disordered. In our test at 300 K, MnF₂, MnO and MnTe, and NiO and Fe₂O₃ with a U, came out at 0.7 to 1.4 times their measured conductivities, but Cr₂O₃ at 3.4 times.", "The conductivity would be 5% higher without four-phonon scattering, and 13% lower in the relaxation-time approximation.", "Our own correction for the longest sound waves, which phono3py's mesh samples poorly, gives 6% of the conductivity.", "By the fitted force constants, the lowest optical mode at Γ is 22 cm⁻¹, moving the atoms mostly perpendicular to c, with 69% of its kinetic energy on Se (40% on Se2 and 28% on Se1), 17% on Mo and 14% on Mn; and the lowest mode of the waves that double the cell, at A, is 15 cm⁻¹, moving the atoms mostly perpendicular to c, with 62% of its kinetic energy on Se (62% on Se1) and 38% on Mo. Under 40 cm⁻¹ the fit can be off by tens of cm⁻¹, and can hide a weak instability. A mode can be low because its atoms are heavy, so these shares needn't show which atom is held most loosely.", "A separate calculation of its harmonic spectrum, by frozen waves, found no imaginary mode at its own wavevectors.", "The remaining notes are on the crystal's structure and ground state.", "A non-collinear magnetic order, of which none was calculated, is likely to be lower.", "In its magnetic order, a distortion strains the crystal by up to 0.2% and shifts atoms by up to 0.04 Å, which is averaged out in the structure that is given."]}, "run_times": {"this_property": ["Drawing of randomly displaced supercells: 1 s on 4 vCPUs (AMD EPYC).", "r²SCAN+rVV10 single point, 36 runs (spin-polarised): from 2.1 min (72 atoms, 12 k-points) to 17 min (120 atoms, 30 k-points) on 16 vCPUs, summing to 3.8 h.", "PBEsol+U single point, 5 runs (24 atoms, spin-polarised): from 43 s (12 k-points, light settings) to 87 s (24 k-points) on 4 vCPUs (Intel Xeon), summing to 5.2 min.", "PBEsol+U search for the lowest filling of the orbitals (24 atoms, 9 k-points, spin-polarised, light settings): 5.0 min on 16 vCPUs (AMD EPYC).", "PBEsol+U search for the lowest filling of the orbitals (24 atoms, 9 k-points, spin-polarised, light settings): 2.5 min on 4 vCPUs (Intel Xeon).", "PBEsol+U relaxation, 2 runs (24 atoms, spin-polarised): 2.5 min (243 k-points, 5 steps) and 2.7 min (80 k-points, 11 steps) on 16 vCPUs (Intel Xeon).", "PBEsol+U single point with band energies (24 atoms, 243 k-points, bands at 100 k-points, spin-polarised): 5.6 min on 16 vCPUs (Intel Xeon).", "phono3py and FourPhonon, phonon Boltzmann transport with three-phonon scattering and randomly sampled four-phonon processes, after a fit of force constants to given forces (6 atoms, 2,205 three-phonon q-points): 5.6 min on 16 vCPUs (AMD EPYC).", "Together these used 67 vCPU-hours."]}}